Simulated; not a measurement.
{"formula": "TmRhGe", "space_group": "Pnma", "property": "surface energy and work function", "of": {"face": "(1 0 0)", "terminations": ["2 Tm, with Rh at 1.06 Å beneath it as cut", "Rh, with Ge at 0.40 Å beneath it as cut"]}, "method": {"name": "r²SCAN on a slab", "program": "our DFT code", "known_error": "In our r²SCAN tests, work functions were 0.2 eV too low on average and up to 0.7 (37 faces of 16 crystals), and five elements' mean surface energies within 21% of measurement; compounds' are untested."}, "notes": ["The surface stress is rough: in our test on one face of a metal, it went from 0.8 to 1.9 N/m with the mesh and the thickness.", "The cut breaks 18.9 Tm–Rh (2.95 to 3.29 Å), 15.7 Tm–Ge (2.95 to 2.98 Å), 6.3 Rh–Ge (2.53 Å) and 6.3 Tm–Tm (3.50 Å) bonds per nm², for the two new faces together.", "The slab's two sides differ, so its energy and stress are their means, and any pair of numbers is in the order of the terminations.", "The slab is bare and stoichiometric. A learned potential (PET-OMat) chose its cut and starting positions, from which r²SCAN relaxed it, with its middle held. A reconstruction may have been missed, and no other thickness was tried.", "The remaining notes are on the crystal's structure and ground state.", "Tm is calculated as trivalent, with its 4f electrons held in the core, so their moment and levels are left out. Its PAW file is pslibrary's, regenerated with an added f projector that was set by agreement with VASP."], "structure": {"cell": {"a": 6.81, "b": 4.248, "c": 7.477}, "sites": [["Tm", "4c", 0.0041, 0.25, 0.1968], ["Rh", "4c", 0.1555, 0.25, 0.5669], ["Ge", "4c", 0.2862, 0.25, 0.8939]], "relaxed_in": "r²SCAN", "starting_structure": "a calculated one from the Materials Project", "slab": {"atoms": 24, "thickness_A": 13.6, "surface_cell": {"a": 4.25, "b": 7.48, "gamma": 90.0}}}, "values": {"mean_surface_energy_J_per_m2": 1.71, "work_function_eV": [3.24, 4.85], "mean_tensile_surface_stress_averaged_over_directions_N_per_m": 1.8, "outer_atoms_move_out_from_slab_middle_A": [{"Tm": -0.15}, {"Rh": -0.41}]}, "ground_state": {"method": "r²SCAN", "program": "our DFT code", "energy_above_hull_meV_per_atom": 0, "magnetic_order_without_4f_moments": "none"}, "notes_on_the_results": {"notes": ["Another cut of this face gives 1.72 J/m²."]}, "run_times": {"this_property": ["The learned potential PET-OMat, first guess at the structure, which DFT may not use (12 atoms): 22 s on 4 vCPUs (Intel Xeon).", "The learned potential PET-OMat, screening and relaxations of candidate slabs, 3 runs (at most 112 atoms): from 39 s (1 face) to 3.0 min (14 faces) on 16 vCPUs, summing to 4.4 min.", "Our DFT code, r²SCAN relaxation in a fixed cell, 4 runs (cell with vacuum): from 40 s (24 atoms, 54 k-points, 5 steps) to 1.8 min (48 atoms, 27 k-points, 8 steps) on 16 vCPUs (AMD EPYC), summing to 4.7 min.", "Our DFT code, r²SCAN single point, 8 runs: from 21 s (12 atoms, 1,040 k-points) to 1.7 min (48 atoms, 52 k-points, cell with vacuum) on 16 vCPUs, summing to 6.5 min.", "Together these used 4.2 vCPU-hours.", "These runs were for 4 cuts of its faces together."]}}